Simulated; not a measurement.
{"formula": "TiTeS", "space_group": "P3m1", "property": "one free layer's structure and bands, and the energy to peel it off the crystal", "method": {"name": "r²SCAN+rVV10", "program": "dft", "known_error": "In our tests its exfoliation energies lay within the wide scatter of measurements for three crystals and 35% under the one measurement for a fourth, and of gapless layers only graphene has been compared, whose work function it put 0.3 eV too low."}, "notes": ["The layer is polar, so its work functions are for its lower face and then its upper one, by the heights in its structure.", "The layer's values leave out spin–orbit coupling.", "The shortest contact between the crystal's layers is Te–S.", "The layer was relaxed with about 14 Å of vacuum between its images, keeping its symmetry, and wasn't tested for distortions or unstable vibrations. Its cell is converged to about 0.3% by its stress, with any steps made between relaxations in fixed cells.", "The space group and the ground state are the bulk crystal's, as are the sizes of the errors in the later notes, though their warnings about the method hold for the layer too."], "values": {"exfoliation_energy_meV_per_Å2": 20.6, "exfoliation_energy_meV_per_atom": 77, "layer_band_gap_eV": 0.0, "layer_work_function_eV": [5.1, 4.77], "layer_step_in_vacuum_level_eV": 0.33, "layer_magnetic_order": "none", "layer_thickness_between_outermost_nuclei_Å": 3.07, "layer_strain_when_freed_percent": 0.2, "layer_spacing_in_the_crystal_Å": 6.31, "shortest_contact_between_layers_Å": 3.83}, "structure": {"free_layer": {"layer_group_in_its_standard_setting": "p3m1", "cell": {"a": 3.594, "b": 3.594, "gamma": 120.0}, "columns": ["element", "x", "y", "height_Å"], "atoms": [["Ti", 0.0, 0.0, -0.334], ["Te", 0.6667, 0.3333, 1.536], ["S", 0.3333, 0.6667, -1.536]], "relaxed_in": "r²SCAN+rVV10"}, "bulk_crystal": {"cell": {"a": 3.586, "c": 6.31}, "sites": [["Ti", "1a", 0, 0, 0], ["Te", "1b", "1/3", "2/3", 0.2959], ["S", "1c", "2/3", "1/3", 0.8064]], "relaxed_in": "r²SCAN+rVV10", "starting_structure": "a calculated one from the Materials Project"}}, "ground_state": {"method": "r²SCAN+rVV10", "program": "dft", "energy_above_hull_meV_per_atom": 15, "magnetic_order": "none"}, "run_times": {"this_property": ["r²SCAN+rVV10 single point, 7 runs (3 atoms): from 7 s (256 k-points, cell with vacuum) to 54 s (2,816 k-points) on 4 vCPUs, summing to 2.9 min.", "r²SCAN+rVV10 single point (3 atoms, 2,816 k-points): 13 s on 16 vCPUs (AMD EPYC 9R45).", "r²SCAN+rVV10 relaxation in a fixed cell, 3 runs (3 atoms, 256 k-points, cell with vacuum): from 7 s (4 steps) to 11 s (5 steps) on 4 vCPUs, summing to 27 s.", "r²SCAN+rVV10 single point (3 atoms, 256 k-points, cell with vacuum): 7 s on 4 vCPUs (AMD EPYC).", "r²SCAN+rVV10 single point with band energies (3 atoms, 256 k-points, bands at 138 k-points, cell with vacuum): 16 s on 4 vCPUs (AMD EPYC).", "Together these used 18 vCPU-minutes."]}}